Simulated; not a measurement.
{"formula": "K3Ba3IrO8", "space_group": "R-3m", "property": "magnetic ground state among collinear orders", "method": {"name": "r²SCAN", "program": "dft", "known_error": "On oxides and halides that come out as metals without a U in our tests, it told rightly whether a magnet has a net moment or is an antiferromagnet in 25 of 44, and gave moments to 32 of 38 that have no magnetic order. Its competing phases and elements may have used any of our builds. Put on one zero, their energies agreed within 0.13 meV per atom in nine of ten, but about one magnetic run in fifty ended in another state."}, "notes": ["The moments are spins alone, and a site's is that within a sphere whose radius is about 0.4 of its atom's shortest bond. That holds only a third to three quarters of a 4d or 5d ion's spin.", "A label such as O1 counts that element's sites, in the structure's order.", "The values with spin–orbit coupling rest on a further run, with no atom moved and the spins started along c. All the others leave it out.", "The polarisation is averaged over about 0.1 eV.", "Without a U, r²SCAN can turn an insulating oxide or halide with moments into a metal.", "The magnetic orders were compared without spin–orbit coupling, which is strong on Ir, and can change which is lowest.", "r²SCAN can give a metal moments that are too large, or that the real one lacks, and can choose the wrong order."], "caution": "Some of these results are doubtful; see the notes after them.", "values": {"magnetic_order": "ferromagnetic", "kind_of_order_is_decided_in_this_method": true, "net_moment_μB_per_formula_unit": 2.0, "magnetisation_T": 0.078, "site_moments_μB": {"Ir": 0.88, "O1": -0.09, "O2": 0.13}, "spin_polarisation_at_fermi_level_percent": 99, "whole_band_gap_of_the_insulating_spin_eV": 0.71, "with_spin_orbit": {"sizes_of_spin_moments_μB": {"Ir": 0.8}, "net_spin_moment_μB_per_formula_unit": 1.87}, "without_it_on_the_same_k_points": {"sizes_of_spin_moments_μB": {"Ir": 0.88}, "net_spin_moment_μB_per_formula_unit": 2.0}, "list_of_orders": [{"order": "parallel spins", "energy_meV_per_magnetic_atom": 0}, {"order": "spins opposed in none of the Ir–Ir pairs at 7.49 Å and all at 7.55 Å", "energy_meV_per_magnetic_atom": 2.7}, {"order": "spins opposed in 1/3 of the Ir–Ir pairs at 7.49 Å and 1/6 at 7.55 Å", "energy_meV_per_magnetic_atom": 10.4}, {"order": "spins opposed in 2/3 of the Ir–Ir pairs at 7.49 Å and 1/3 at 7.55 Å", "energy_meV_per_magnetic_atom": 35}]}, "structure": {"cell": {"a": 7.487, "c": 18.578}, "sites": [["K", "9d", 0.5, 0, 0.5], ["Ba", "9e", 0.5, 0, 0], ["Ir", "3a", 0, 0, 0], ["O", "6c", 0, 0, 0.2602], ["O", "18h", 0.1231, 0.8769, 0.0588]], "relaxed_in": "r²SCAN", "starting_structure": "a calculated one from the Alexandria database"}, "ground_state": {"method": "r²SCAN", "program": "dft", "energy_above_hull_meV_per_atom": 72}, "notes_on_the_results": {"notes": ["By their coarse meshes of k-points, the list's energies can be several meV off.", "This is the lowest state found from eight collinear starts. The list's distances and energies, per Ir, are from rougher runs with fewer k-points, on the structure relaxed from parallel spins. With the full k-points, and relaxed only where that promised a gain, the best other state lies 7.9 meV per Ir higher. The list leaves out further states, from +35 up.", "The Ir ions lie on a symmetry axis and, by a rough count from the net moment, may have their d level partly filled. Uniform strains that split it led to no clearly lower state, but no run started from a Jahn–Teller distortion that alternates from ion to ion. So r²SCAN could have missed a gap that needs such a distortion, or an order of the orbitals or charges.", "The ground state's Fermi level lies about 0.1 eV below a gap of about 0.5 eV, with 1 hole between them for every 15 atoms. It is a half-metal, with its gap in the minority spin."]}}